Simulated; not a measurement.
{"formula": "ScIrSi", "space_group": "Pnma", "property": "relaxed structure and formation energy", "method": {"name": "r²SCAN", "program": "dft", "known_error": "On alloys and other crystals with few anions or none in our tests, it missed measured formation enthalpies by 0.05 eV per atom and volumes by 1.5% on average."}, "notes": ["A learned potential took the relaxation's first steps, and DFT finished it. No distortion of lower symmetry was looked for, except any that an order of spins or orbitals brings, so the crystal may be unstable against one.", "The values with spin–orbit coupling rest on a further run, with no atom moved. All the others leave it out.", "The hull is built from a list of measured and predicted phases of these elements, in the same method. Most of those were relaxed by a learned potential and then loosely by DFT, which in a few left the potential's cell as it was.", "In our tests the cohesive energies of 22 transition metals missed by 0.4 eV per atom on average, and a compound carries its elements' errors in proportion.", "The states at the Fermi level are averaged over about 0.1 eV.", "The formation energy is relative to hcp Sc (ferromagnetic in r²SCAN, unlike the real metal; the moments lower it by about 40 meV per atom), fcc Ir and diamond Si.", "Our list of phases has no other structure of this formula, so none was compared."], "structure": {"cell": {"a": 6.472, "b": 4.058, "c": 7.268}, "sites": [["Sc", "4c", 0.0095, 0.25, 0.1867], ["Ir", "4c", 0.1601, 0.25, 0.5602], ["Si", "4c", 0.2904, 0.25, 0.8797]], "relaxed_in": "r²SCAN", "before_relaxation": {"source": "a calculated one from the Materials Project", "space_group": "Pnma", "cell": {"a": 6.485, "b": 4.059, "c": 7.278}, "sites": [["Sc", "4c", 0.0097, 0.25, 0.186], ["Ir", "4c", 0.1605, 0.25, 0.5605], ["Si", "4c", 0.2908, 0.25, 0.8795]]}}, "values": {"formation_energy_eV_per_atom": -1.234, "energy_above_hull_meV_per_atom": 0, "cohesive_energy_eV_per_atom": 6.51, "band_gap_eV": 0.0, "states_at_fermi_level_per_eV_per_atom": 0.26, "unenhanced_sommerfeld_coefficient_mJ_per_K2_per_mol_of_atoms": 0.61, "density_g_per_cm3": 9.23, "volume_Å3_per_atom": 15.91, "magnetic_order": "none", "formation_energy_with_spin_orbit_eV_per_atom": -1.227, "band_gap_with_spin_orbit_eV": 0.0, "states_at_fermi_level_with_spin_orbit_per_eV_per_atom": 0.25, "dimensions_of_bonding": 3, "is_polar": false, "nearest_neighbours_Å": {"Ir–Si": 2.43, "Sc–Si": 2.79}, "neighbours": {"Sc": "5 Si (2 at 2.79, 2 at 2.85 and 1 at 2.88 Å), 6 Ir at 2.88 to 3.09 Å and 4 Sc (2 at 3.36 and 2 at 3.39 Å)", "Ir": "4 Si (1 at 2.43, 2 at 2.44 and 1 at 2.47 Å), 6 Sc at 2.88 to 3.09 Å and 2 Ir at 3.03 Å", "Si": "4 Ir (1 at 2.43, 2 at 2.44 and 1 at 2.47 Å) and 5 Sc (2 at 2.79, 2 at 2.85 and 1 at 2.88 Å)"}, "shortest_distances_of_other_pairs_Å": {"Si–Si": 3.75}, "lowest_mixture_of_other_formulas": [{"formula": "Sc3Ir2Si3", "space_group": "Cmcm", "share_of_atoms": 0.533, "formation_energy_eV_per_atom": -1.109, "structure_is_by_analogy": true}, {"formula": "Sc4Ir7Si6", "space_group": "Im-3m", "share_of_atoms": 0.378, "formation_energy_eV_per_atom": -1.129, "structure_is_from": "the Materials Project"}, {"formula": "ScIr", "space_group": "Pm-3m", "share_of_atoms": 0.089, "formation_energy_eV_per_atom": -1.122, "structure_is_from": "the Materials Project"}], "energy_above_that_mixture_meV_per_atom": -116}, "notes_on_the_results": {"notes": ["The relaxed crystal is itself among the listed phases, one from the Materials Project, and the Materials Project or the COD lists a sample in its space group.", "No lower state came from starting with parallel spins.", "It has no gap, as the valence and conduction bands overlap, by at least 0.48 eV.", "With spin–orbit coupling it has no gap, as the valence and conduction bands overlap by at least 0.44 eV. Without it there is none, as they overlap by at least 0.48 eV. The two overlaps come from different k-points, so a change in them needn't all be the coupling's."]}, "run_times": {"relaxation_and_ground_state": ["r²SCAN single point, 5 runs (12 atoms): from 13 s (168 k-points, light settings) to 31 s (168 k-points, spin-polarised, light settings) on 4 vCPUs (AMD EPYC), summing to 1.7 min.", "r²SCAN relaxation (12 atoms, 224 k-points, 7 steps): 24 s on 16 vCPUs (AMD EPYC).", "r²SCAN single point with band energies, 2 runs (12 atoms, 224 k-points): 9 s (bands at 226 k-points) and 42 s (bands at 652 k-points) on 16 vCPUs.", "r²SCAN single point with band energies (12 atoms, 224 k-points, bands at 32 k-points): 11 s on 4 vCPUs (AMD EPYC).", "r²SCAN single point with density of states (12 atoms, 108 k-points, 864-point k-mesh for the density of states): 5 s on 16 vCPUs (AMD EPYC).", "r²SCAN+SOC single point with density of states (12 atoms, 108 k-points, 864-point k-mesh for the density of states): 82 s on 16 vCPUs (AMD EPYC).", "r²SCAN+SOC single point with band energies (12 atoms, 108 k-points, bands at 15 k-points): 23 s on 16 vCPUs (AMD EPYC).", "Together these used 57 vCPU-minutes."]}}